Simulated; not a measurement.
{"formula": "V5Mo2", "space_group": "C2/m", "property": "relaxed structure and formation energy", "method": {"name": "r²SCAN", "program": "dft", "known_error": "On alloys and other crystals with few anions or none in our tests, it missed measured formation enthalpies by 0.05 eV per atom and volumes by 1.5% on average. Its competing phases and elements may have used one too. Put on one zero, their energies agreed within 0.13 meV per atom in nine of ten, but about one magnetic run in fifty ended in another state."}, "notes": ["A learned potential took the relaxation's first steps, and DFT finished it. No distortion of lower symmetry was looked for, except any that an order of spins or orbitals brings, so the crystal may be unstable against one.", "The hull is built from a list of measured and predicted phases of these elements, in the same method. Most of those were relaxed by a learned potential and then loosely by DFT, which in a few left the potential's cell as it was.", "In our tests the cohesive energies of 22 transition metals missed by 0.4 eV per atom on average, and a compound carries its elements' errors in proportion.", "The states at the Fermi level are averaged over about 0.1 eV.", "A label such as V1 counts that element's sites, in the structure's order.", "The formation energy is relative to bcc V and bcc Mo.", "Our list of phases has no other structure of this formula, so none was compared."], "values": {"formation_energy_eV_per_atom": -0.089, "energy_above_hull_meV_per_atom": 4, "cohesive_energy_eV_per_atom": 5.03, "band_gap_eV": 0.0, "states_at_fermi_level_per_eV_per_atom": 1.14, "unenhanced_sommerfeld_coefficient_mJ_per_K2_per_mol_of_atoms": 2.7, "density_g_per_cm3": 7.63, "volume_Å3_per_atom": 13.89, "magnetic_order": "none", "dimensions_of_bonding": 3, "is_polar": false, "nearest_neighbours_Å": {"V–Mo": 2.55, "V–V": 2.56}, "neighbours": {"V1": "4 Mo at 2.60 Å and 10 V at 2.63 to 3.04 Å", "V2": "5 Mo (1 at 2.55, 2 at 2.58 and 2 at 3.06 Å) and 9 V at 2.61 to 3.04 Å", "V3": "9 V at 2.56 to 3.01 Å and 5 Mo (2 at 2.60 to 2.66 and 3 at 3.05 to 3.06 Å)", "Mo": "12 V (7 at 2.55 to 2.66 and 5 at 3.05 to 3.06 Å) and 2 Mo at 2.69 and 3.07 Å"}, "lowest_mixture_of_other_formulas": [{"formula": "V3Mo2", "space_group": "R-3m", "share_of_atoms": 0.657, "formation_energy_eV_per_atom": -0.121, "structure_is_by_analogy": true}, {"formula": "V14Mo", "space_group": "P-1", "share_of_atoms": 0.343, "formation_energy_eV_per_atom": -0.04, "structure_is_from": "our own calculations"}], "energy_above_that_mixture_meV_per_atom": 4}, "structure": {"cell": {"a": 9.118, "b": 4.199, "c": 5.126, "beta": 97.94}, "sites": [["V", "2a", 0, 0, 0], ["V", "4i", 0.1474, 0, 0.5698], ["V", "4i", 0.289, 0, 0.1352], ["Mo", "4i", 0.4273, 0, 0.7111]], "relaxed_in": "r²SCAN", "before_relaxation": {"source": "a guess, made by putting other elements into another crystal's structure, and relaxing or resizing it with learned potentials", "space_group": "C2/m", "cell": {"a": 9.1, "b": 4.233, "c": 5.095, "beta": 97.35}, "sites": [["V", "2a", 0, 0, 0], ["V", "4i", 0.1463, 0, 0.5707], ["V", "4i", 0.2876, 0, 0.1352], ["Mo", "4i", 0.4269, 0, 0.7117]]}}, "notes_on_the_results": {"notes": ["The relaxed crystal is itself among the listed phases, one built by analogy with a form of V₂W₃Mo₂.", "No lower state came from starting with parallel or opposed spins."]}, "run_times": {"relaxation_and_ground_state": ["The learned potential PET-OMat, first guess at the structure, which DFT may not use (7 atoms): 9 s on 4 vCPUs (AMD EPYC).", "r²SCAN single point, 12 runs (7 atoms): from 10 s (96 k-points, spin-polarised) to 41 s (360 k-points, spin-polarised, light settings) on 4 vCPUs (AMD EPYC), summing to 3.6 min.", "r²SCAN single point, 4 runs: from 10 s (7 atoms, 960 k-points) to 15 s (14 atoms, 180 k-points, spin-polarised, light settings) on 16 vCPUs (AMD EPYC), summing to 52 s.", "r²SCAN relaxation, 2 runs (7 atoms): 13 s (400 k-points, 7 steps) and 15 s (960 k-points, 4 steps) on 16 vCPUs (AMD EPYC).", "r²SCAN single point with band energies (7 atoms, 480 k-points, bands at 660 k-points): 11 s on 16 vCPUs (AMD EPYC).", "Together these used 39 vCPU-minutes."]}}